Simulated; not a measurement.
{"formula": "Pd4Au3In", "space_group": "I4/mmm", "property": "phonon-limited electrical resistivity", "method": {"name": "Harmonic phonons and their coupling to the electrons by linear response in r²SCAN, without spin–orbit coupling, and then the Boltzmann equation, whose result our own script scales to the converged plasma energy", "program": "dft", "known_error": "In our tests it gave 0.35 to 1.6 times the measured resistivities of 37 compounds, and typically 0.85 times."}, "notes": ["The mesh of phonons stands for a supercell 12 Å wide. The electrons' smearing of 0.4 eV, with which the phonons were calculated, can hide a weak charge-density wave. For the sums over the Fermi surface, the phonons and their coupling were interpolated onto a much denser mesh.", "The resistivity that is given without an axis is the inverse of the conductivity's mean over directions, the mean free path is a mean too, and the plasma energy a root mean square.", "Spin–orbit coupling is left out, which may matter with Au.", "In our tests on 20 superconductors, λ in r²SCAN was typically 1.5 times the value inferred from experiment."], "caution": "Some of these results are doubtful; see the notes after them.", "structure": {"cell": {"a": 4.227, "c": 14.701}, "sites": [["Pd", "8g", 0, 0.5, 0.1237], ["Au", "2a", 0, 0, 0], ["Au", "4e", 0, 0, 0.2491], ["In", "2b", 0, 0, 0.5]], "relaxed_in": "r²SCAN", "starting_structure": "a calculated one from the Alexandria database"}, "values": {"resistivity_300K_microohm_cm": 4.9, "resistivity_by_axis_300K_microohm_cm": {"a": 4.9, "c": 4.9}, "resistivity_rise_300K_percent_per_K": 0.35, "resistivity_77K_microohm_cm": 0.96, "resistivity_of_8nm_wire_along_best_of_three_axes_300K_microohm_cm": 32, "current_weighted_mean_free_path_300K_nm": 46, "drude_lifetime_300K_fs": 50, "electronic_thermal_conductivity_by_wiedemann_franz_300K_W_per_m_K": 150, "plasma_energy_eV": 4.5, "plasma_energy_by_axis_eV": {"a": 4.4, "c": 4.7}, "root_mean_square_fermi_speed_1e6_m_per_s": 0.84, "states_of_both_spins_at_fermi_level_per_eV_per_atom": 0.18, "electron_phonon_coupling_lambda": 0.08, "transport_electron_phonon_coupling": 0.08, "phonon_energy_below_which_half_of_the_transport_coupling_lies_meV": 12, "phonon_energy_below_which_half_of_the_resistivity_at_77K_lies_meV": 10}, "ground_state": {"method": "r²SCAN", "program": "dft", "energy_above_hull_meV_per_atom": 0, "magnetic_order": "none"}, "notes_on_the_results": {"notes": ["In μΩ cm, the resistivity is 1207 times the transport coupling, λ_tr, over the square of the plasma energy in eV, times 0.98 for how fully 300 K excites the phonons, and times 0.97 for the rest: the current favours the states that scatter least, and the bands change within kT of the Fermi level. The rise with temperature and the value at 77 K are by Ziman's formula, which at 77 K lay 10 to 80% above the full Boltzmann equation in our tests.", "The wire is a square one along a, the best of three directions at right angles, whose walls scatter every electron diffusely. Wires in other directions may differ: in our two tests on cubic metals, they gave up to 7% more in NiAl, and about twice as much in ReO₃.", "The mean free path isn't scaled to the converged plasma energy, and its convergence with the mesh for the Fermi surface wasn't checked. With an eighth of the points on the mesh for the Fermi surface, the resistivity comes out within 1%, and the wire's differs by under 1%. The full mesh's density of states is within 3% of the converged one. The phonons' own mesh wasn't refined. The phonons were calculated directly at none of the wavevectors that would double the primitive cell, so an instability there could be missed."]}, "run_times": {"this_property": ["r²SCAN single point, 2 runs (8 atoms): 9 s (64 k-points) and 21 s (800 k-points) on 4 vCPUs (Intel Xeon).", "r²SCAN relaxation (8 atoms, 400 k-points, 6 steps): 27 s on 4 vCPUs (Intel Xeon).", "r²SCAN DFPT electron–phonon coupling with its ground state, Boltzmann resistivity and Eliashberg equations (8 atoms, 243 k-points, 9-point q-mesh, 4,608-point fine k- and q-mesh): 26 min on 60 vCPUs (Intel Xeon).", "Together these used 26 vCPU-hours."]}}